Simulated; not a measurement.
{"formula": "Y4MgCu5", "space_group": "P4/mmm", "property": "electric field gradients and quadrupole couplings", "method": {"name": "r²SCAN", "program": "dft", "known_error": "In our tests on 74 crystals, 83 quadrupole couplings of various elements lay typically 10% from the measured ones, and within 25% four times in five, though small ones can be far off."}, "notes": ["The gradients are for atoms at rest. Vzz is the tensor's principal value of largest size. A coupling is the size of eQVzz/h, for the isotope's tabulated quadrupole moment Q (Stone, IAEA, INDC(NDS)-0833, 2021). A site's number counts its element's sites in the structure's order."], "caution": "Some of these results are doubtful; see the notes after them.", "structure": {"cell": {"a": 3.412, "c": 16.98}, "sites": [["Y", "2g", 0, 0, 0.1899], ["Y", "2g", 0, 0, 0.3964], ["Mg", "1a", 0, 0, 0], ["Cu", "1d", 0.5, 0.5, 0.5], ["Cu", "2h", 0.5, 0.5, 0.0841], ["Cu", "2h", 0.5, 0.5, 0.2932]], "relaxed_in": "r²SCAN", "starting_structure": "a calculated one from the Alexandria database"}, "values": {"sites": {"Y1": {"Vzz_1e21_V_per_m2": -2.0, "asymmetry": 0.0}, "Y2": {"Vzz_1e21_V_per_m2": -1.2, "asymmetry": 0.0}, "Mg": {"Vzz_1e21_V_per_m2": 0.04}, "Cu1": {"Vzz_1e21_V_per_m2": -0.14, "asymmetry": 0.0, "Vzz_axis": "along c", "isotope": "63Cu", "quadrupole_coupling_size_MHz": 0.735, "highest_NQR_line_MHz": 0.367}, "Cu2": {"Vzz_1e21_V_per_m2": -0.78, "asymmetry": 0.0, "Vzz_axis": "along c (towards a neighbouring Cu)", "isotope": "63Cu", "quadrupole_coupling_size_MHz": 4.15, "highest_NQR_line_MHz": 2.07}, "Cu3": {"Vzz_1e21_V_per_m2": 0.3, "asymmetry": 0.0, "Vzz_axis": "along c", "isotope": "63Cu", "quadrupole_coupling_size_MHz": 1.58, "highest_NQR_line_MHz": 0.79}}}, "ground_state": {"method": "r²SCAN", "program": "dft", "energy_above_hull_meV_per_atom": 69, "magnetic_order": "none"}, "notes_on_the_results": {"notes": ["At Cu1, a coarser mesh of k-points changes the gradient by 14%.", "At Cu2, a coarser mesh of k-points changes the gradient by 6%.", "By Löwdin's projections, Cu1's d orbitals hold 9.70 electrons, and dxy + dx²−y² − (dxz + dyz)/2 − dz² is 0.00, with z along the axis of Vzz; Cu2's d orbitals hold 9.78 electrons, and dxy + dx²−y² − (dxz + dyz)/2 − dz² is 0.00, with z along the axis of Vzz; Cu3's d orbitals hold 9.70 electrons, and dxy + dx²−y² − (dxz + dyz)/2 − dz² is 0.00, with z along the axis of Vzz. These counts move charge from anions to cations, so they compare only between sites with like neighbours, and to about 0.03 electron. A positive imbalance makes Vzz more positive, but uneven p orbitals, which aren't counted, often outweigh it.", "At Y1, Y2 and Mg, a coarser mesh of k-points may change the gradient by up to a quarter, or by 0.04 × 10²¹ V/m² where it is small.", "At Mg the asymmetry comes out as 0.00, and 25Mg's coupling and highest NQR line as 0.182 and 0.055 MHz. Only Vzz is given as a value, and it shows only that the gradient is near zero, since in a metal so small a one may be mostly the k-mesh's noise."]}, "run_times": {"this_property": ["r²SCAN single point with electric field gradients, 2 runs (10 atoms): 17 s (1,014 k-points) and 21 s (2,028 k-points) on 16 vCPUs (AMD EPYC).", "r²SCAN single point (10 atoms, 400 k-points): 34 s on 4 vCPUs (AMD EPYC).", "Together these used 12 vCPU-minutes."]}}